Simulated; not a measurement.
{"formula": "Sb2TeS2", "space_group": "R-3m", "property": "dielectric response", "method": {"name": "r²SCAN perturbation theory for the field, and r²SCAN+rVV10 finite displacements for the vibrations, at 0 K", "program": "dft", "known_error": "In our tests against measurements, in r²SCAN, electronic permittivities of main-group and closed-shell compounds were typically 4% too high (65 crystals)."}, "notes": ["In our tests on crystals that have gaps under 1.5 eV and no Pb or Bi, the electronic permittivity was up to 40% off.", "The indices and the reflectance, at normal incidence, hold well below the gap and above the vibrations, and the polarisability is by Clausius and Mossotti's relation. A single permittivity is a mean over directions, and the single index and the reflectance follow from the mean electronic permittivity. The principal indices are listed lowest first, and the birefringence is their spread.", "Tensors have x along a and y in the plane of a and b, and a Born tensor is that of the atom at its site's listed position, with a row for each direction of the field.", "The listed frequencies are harmonic, at Γ and transverse, with each degenerate set given once, and a negative one is imaginary. Stability away from Γ wasn't calculated.", "The values leave out spin–orbit coupling.", "The remaining notes are on the crystal's structure and ground state.", "Without spin–orbit coupling, a narrow gap in r²SCAN+rVV10 of a compound of Sb, Te, Hg or Tl can be too wide as well as too narrow.", "With spin–orbit coupling a gap in r²SCAN+rVV10 is usually too narrow, so it needn't be nearer the real one than the gap without."], "caution": "Some of these results are doubtful; see the notes after them.", "structure": {"cell": {"a": 4.026, "c": 28.829}, "sites": [["Sb", "6c", 0, 0, 0.4063], ["Te", "3a", 0, 0, 0], ["S", "6c", 0, 0, 0.2137]], "relaxed_in": "r²SCAN+rVV10", "starting_structure": "a calculated one from the Alexandria database"}, "values": {"static_permittivity": null, "electronic_permittivity": 20.6, "ionic_permittivity": null, "refractive_index": 4.54, "principal_refractive_indices": [3.413, 5.013, 5.013], "birefringence": 1.6, "reflectance_below_the_gap": 0.409, "electronic_polarisability_Å3_per_formula_unit": 27.9, "static_permittivity_tensor": null, "electronic_permittivity_tensor": [[25.1, 0, 0], [0, 25.1, 0], [0, 0, 11.6]], "born_charges_e": [{"site": "Sb", "mean": 6.24, "tensor": [[8.19, 0, 0], [0, 8.19, 0], [0, 0, 2.32]]}, {"site": "Te", "mean": -3.53, "tensor": [[-3.97, 0, 0], [0, -3.97, 0], [0, 0, -2.67]]}, {"site": "S", "mean": -4.47, "tensor": [[-6.21, 0, 0], [0, -6.21, 0], [0, 0, -0.99]]}], "infrared_active_frequencies_cm-1": [-16, 136, 137, 232], "permittivity_that_each_adds": null, "other_optical_frequencies_cm-1": [58, 101, 186, 262], "highest_polar_longitudinal_frequency_cm-1": 241}, "ground_state": {"method": "r²SCAN+rVV10", "program": "dft", "energy_above_hull_meV_per_atom": 109, "magnetic_order": "none"}, "notes_on_the_results": {"notes": ["The least direct gap is only 0.97 eV in r²SCAN+rVV10, whose gaps are usually too narrow, so the electronic permittivity and the figures that grow with it may be too large. In our tests r²SCAN's ε∞ was 7% above measurement in GaAs, but 29% in Cu₂O, whose band edge has d states.", "The static permittivity is too unsure to count as a result. A polar vibration, at 16i cm⁻¹, is too near zero to tell whether the crystal would distort, since for such a vibration a real frequency under 21 cm⁻¹ can't be told from an imaginary one. From the electrons and the real vibrations alone, the static permittivity would be 39.1 in the plane of a and b and 14.0 along c, with a mean of 30.7. That leaves out a polar vibration that came out imaginary or at zero, so a real crystal's value may be far higher for a field along that vibration's dipole.", "The lowest optical vibration's kinetic energy is 43% Sb, 29% S and 28% Te, and the highest one's 78% S and 22% Sb.", "The structure's symmetry forbids piezoelectricity.", "The remaining notes are on the crystal's structure and ground state.", "Another structure of this formula, one built by analogy with a form of Sb₂TeSe₂, in space group R3m, lies 65 meV per atom below the crystal."]}, "run_times": {"this_property": ["r²SCAN+rVV10 finite-difference Γ-point phonons with their ground state, 2 runs (5 atoms): 18 s (200 k-points) and 26 s (722 k-points) on 16 vCPUs (AMD EPYC).", "r²SCAN DFPT permittivity and Born charges with their ground state (5 atoms, 200 k-points, 675-point k-mesh for the density and further k-points of its own for the field's response): 45 s on 16 vCPUs (AMD EPYC).", "Together these used 24 vCPU-minutes."]}}